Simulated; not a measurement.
{"formula": "HfTi2Ga", "space_group": "P4/mmm", "property": "magnetic ground state among collinear orders", "method": {"name": "r²SCAN", "program": "dft", "known_error": "On metals with no moment on V to Ni or in an f shell in our tests, it told rightly whether a magnet has a net moment or is an antiferromagnet in 4 of 7, gave moments to 7 of 18 that have no magnetic order, and made weak magnets' moments several times too large. Its competing phases and elements may have used any of our builds. Put on one zero, their energies agreed within 0.13 meV per atom in nine of ten, but about one magnetic run in fifty ended in another state."}, "notes": ["The moments are spins alone, and a site's is that within a sphere whose radius is about 0.4 of its atom's shortest bond.", "The values with spin–orbit coupling rest on a further run, with no atom moved and the spins started along c. All the others leave it out.", "r²SCAN can give a metal moments that are too large, or that the real one lacks, and can choose the wrong order."], "caution": "Some of these results are doubtful; see the notes after them.", "values": {"magnetic_order": "antiferromagnetic", "kind_of_order_is_decided_in_this_method": true, "net_moment_μB_per_formula_unit": 0.0, "site_moments_μB": {"Ti": [0.64, -0.64]}, "with_spin_orbit": {"sizes_of_spin_moments_μB": {"Ti": 0.66}}, "without_it_on_the_same_k_points": {"sizes_of_spin_moments_μB": {"Ti": 0.66}}, "list_of_orders": [{"order": "the ground state's order (spins opposed in all of the Ti–Ti pairs at 2.90 Å, none at 4.10 Å and all at 4.13 Å)", "energy_meV_per_magnetic_atom": -15.4}, {"order": "spins opposed in none of the Ti–Ti pairs at 2.90 Å, none at 4.10 Å and all at 4.13 Å", "energy_meV_per_magnetic_atom": -5.8}, {"order": "spins opposed in half of the Ti–Ti pairs at 2.90 Å, all at 4.10 Å and none at 4.13 Å (0.4 μB on Ti)", "energy_meV_per_magnetic_atom": -1.2}, {"order": "no moments", "energy_meV_per_magnetic_atom": 0}]}, "structure": {"cell": {"a": 4.129, "c": 4.107}, "sites": [["Hf", "1a", 0, 0, 0], ["Ti", "2e", 0, 0.5, 0.5], ["Ga", "1c", 0.5, 0.5, 0]], "relaxed_in": "r²SCAN", "starting_structure": "a calculated one from the Alexandria database"}, "ground_state": {"method": "r²SCAN", "program": "dft", "energy_above_hull_meV_per_atom": 74}, "notes_on_the_results": {"notes": ["By their coarse meshes of k-points, the list's energies can be several meV off.", "Spins are opposed in all of the Ti–Ti pairs at 2.92 Å and in all at 4.11 Å.", "This is the lowest state found from nine collinear starts. The list's distances and energies, per Ti, are from rougher runs with fewer k-points, on the structure relaxed from parallel spins. With the two compared states relaxed and with the full k-points, this state lies 17.7 meV per Ti below the state without moments."]}}